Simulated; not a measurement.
{"material": "amorphous Si₀.₆Sc₀.₄O₁.₈ on 4H-SiC", "family": "amorphous insulators on GaN and silicon carbide", "design": {"channel": "4H-SiC", "host": "Si", "guest": "Sc", "share": 0.4, "nitrogen": 0}, "what": "one periodic stack of amorphous Si₀.₆Sc₀.₄O₁.₈ and 4H-SiC(0001), with two interfaces", "formula": "Sc14C120H24O75Si141", "method": "Quenched from the melt with the learned potential PET-MAD, and partly relaxed in r²SCAN with the channel's inner planes held. The barriers use this stack's line-up, HSE06 edges for the channel, and dielectric-dependent PBE0 edges for the vibrating glass. The channel is two mirrored halves, whose backs are capped with hydrogen and face each other across a gap.", "check_against_measurements": {"summary": "Barriers for holes were compared with 18 photoemission values from three groups, mostly of simple oxides on GaN. A change of insulator within one group's values was 0.63 eV off, against 1.03 eV for predicting no change, but among the metal oxides alone it was hardly better than predicting no change. Barriers for electrons failed the same check (1.6 eV off, no better than no change), and oxynitrides, the interface's own dipole and the other properties are unchecked.", "properties": {"barrier for holes": {"bar": "missed, with an error in a change of 0.63 eV, where 0.5 was allowed and predicting no change gives 1.03", "least_change_taken_as_resolved": "0.65 eV"}}, "failed": {"barrier for electrons": "an error in a change of 1.63 eV, against a bar of 0.50 and 1.60 for predicting no change"}}, "caveats": ["The hybrid's gaps of these glasses can miss those of real films by about 2 eV either way. Silica's is 9.9 eV against a measured 8.9 (Afanas'ev and Stesmans, 2000), and MgO's barriers on GaN are 2.3 eV for holes and 0.1 for electrons, against a measured 1.2 and 2.8 (Supardan and colleagues, 2019)."], "caution": "Some of these results are doubtful; see the notes after them.", "against_photoemission": "This very pair wasn't compared. In the check's SiO₂ on 4H-SiC, the insulator's conduction edge over the channel's valence edge is 0.13 eV above one group's measured value, and the barrier for holes is 0.88 eV above one group's measured value. This design may miss by another amount.", "quench_ps": 13.8, "barriers_ev": {"electrons": 2.02, "holes": 2.697}, "r2scan_gap_at_one_k_point_ev": 2.753, "largest_force_left_ev_angstrom": 0.067, "structure_from_learned_potential": {"lattice_angstrom": [[9.228, 5.328, 0.0], [-9.228, 5.328, 0.0], [0.0, 0.0, 45.916]], "sites_fractional": [["Si", 0.0011, 0.501, 0.5945], ["Si", 0.1681, 0.8333, 0.5968], ["Si", 0.003, 0.0031, 0.597], ["Si", 0.1628, 0.3327, 0.5985], ["Si", 0.3339, 0.6679, 0.5961], ["Si", 0.3334, 0.1661, 0.5962], ["Si", 0.497, 0.5003, 0.5969], ["Si", 0.6701, 0.8352, 0.5966], ["Si", 0.5068, 0.0039, 0.5959], ["Si", 0.6669, 0.3378, 0.5976], ["Si", 0.8377, 0.6683, 0.5971], ["Si", 0.8347, 0.1698, 0.5996], ["C", 0.1682, 0.6691, 0.5824], ["C", 0.3358, 0.9998, 0.5834], ["C", 0.1682, 0.1695, 0.5835], ["C", 0.3302, 0.4989, 0.5835], ["C", 0.5029, 0.8348, 0.5831], ["C", 0.4996, 0.3343, 0.5835], ["C", 0.6683, 0.6666, 0.5839], ["C", 0.8357, 0.0039, 0.5839], ["C", 0.6709, 0.1721, 0.5839], ["C", 0.8332, 0.5015, 0.5829], ["C", 0.0027, 0.8357, 0.5833], ["C", 0.9992, 0.3323, 0.5833], ["Si", 0.1671, 0.6674, 0.5416], ["Si", 0.3335, 0.9997, 0.542], ["Si", 0.1667, 0.1675, 0.5422], ["Si", 0.3322, 0.4992, 0.5422], ["Si", 0.5006, 0.8335, 0.5419], ["Si", 0.5, 0.3335, 0.5422], ["Si", 0.667, 0.6666, 0.5423], ["Si", 0.8339, 0.0013, 0.5425], ["Si", 0.6681, 0.1681, 0.5424], ["Si", 0.8327, 0.5, 0.5419], ["Si", 0.0004, 0.8337, 0.5421], ["Si", 0.9996, 0.3323, 0.5422], ["C", 0.1667, 0.5, 0.5284], ["C", 0.3333, 0.8333, 0.5284], ["C", 0.1667, 1.0, 0.5284], ["C", 0.3333, 0.3333, 0.5284], ["C", 0.5, 0.6667, 0.5284], ["C", 0.5, 0.1667, 0.5284], ["C", 0.6667, 0.5, 0.5284], ["C", 0.8333, 0.8333, 0.5284], ["C", 0.6667, 1.0, 0.5284], ["C", 0.8333, 0.3333, 0.5284], ["C", 0.0, 0.6667, 0.5284], ["C", 0.0, 0.1667, 0.5284], ["Si", 0.1667, 0.5, 0.4872], ["Si", 0.3333, 0.8333, 0.4872], ["Si", 0.1667, 1.0, 0.4872], ["Si", 0.3333, 0.3333, 0.4872], ["Si", 0.5, 0.6667, 0.4872], ["Si", 0.5, 0.1667, 0.4872], ["Si", 0.6667, 0.5, 0.4872], ["Si", 0.8333, 0.8333, 0.4872], ["Si", 0.6667, 1.0, 0.4872], ["Si", 0.8333, 0.3333, 0.4872], ["Si", 0.0, 0.6667, 0.4872], ["Si", 0.0, 0.1667, 0.4872], ["C", 0.1667, 0.6667, 0.4734], ["C", 0.3333, 0.0, 0.4734], ["C", 0.1667, 0.1667, 0.4734], ["C", 0.3333, 0.5, 0.4734], ["C", 0.5, 0.8333, 0.4734], ["C", 0.5, 0.3333, 0.4734], ["C", 0.6667, 0.6667, 0.4734], ["C", 0.8333, 0.0, 0.4734], ["C", 0.6667, 0.1667, 0.4734], ["C", 0.8333, 0.5, 0.4734], ["C", 0.0, 0.8333, 0.4734], ["C", 0.0, 0.3333, 0.4734], ["Si", 0.1667, 0.6667, 0.4323], ["Si", 0.3333, 0.0, 0.4323], ["Si", 0.1667, 0.1667, 0.4323], ["Si", 0.3333, 0.5, 0.4323], ["Si", 0.5, 0.8333, 0.4323], ["Si", 0.5, 0.3333, 0.4323], ["Si", 0.6667, 0.6667, 0.4323], ["Si", 0.8333, 0.0, 0.4323], ["Si", 0.6667, 0.1667, 0.4323], ["Si", 0.8333, 0.5, 0.4323], ["Si", 0.0, 0.8333, 0.4323], ["Si", 0.0, 0.3333, 0.4323], ["C", 1.0, 0.5, 0.4187], ["C", 0.1667, 0.8333, 0.4187], ["C", 0.0, 0.0, 0.4187], ["C", 0.1667, 0.3333, 0.4187], ["C", 0.3333, 0.6667, 0.4187], ["C", 0.3333, 0.1667, 0.4187], ["C", 0.5, 0.5, 0.4187], ["C", 0.6667, 0.8333, 0.4187], ["C", 0.5, 1.0, 0.4187], ["C", 0.6667, 0.3333, 0.4187], ["C", 0.8333, 0.6667, 0.4187], ["C", 0.8333, 0.1667, 0.4187], ["Si", 1.0, 0.5, 0.3775], ["Si", 0.1667, 0.8333, 0.3775], ["Si", 0.0, 0.0, 0.3775], ["Si", 0.1667, 0.3333, 0.3775], ["Si", 0.3333, 0.6667, 0.3775], ["Si", 0.3333, 0.1667, 0.3775], ["Si", 0.5, 0.5, 0.3775], ["Si", 0.6667, 0.8333, 0.3775], ["Si", 0.5, 1.0, 0.3775], ["Si", 0.6667, 0.3333, 0.3775], ["Si", 0.8333, 0.6667, 0.3775], ["Si", 0.8333, 0.1667, 0.3775], ["C", 0.1667, 0.6667, 0.3637], ["C", 0.3333, 0.0, 0.3637], ["C", 0.1667, 0.1667, 0.3637], ["C", 0.3333, 0.5, 0.3637], ["C", 0.5, 0.8333, 0.3637], ["C", 0.5, 0.3333, 0.3637], ["C", 0.6667, 0.6667, 0.3637], ["C", 0.8333, 0.0, 0.3637], ["C", 0.6667, 0.1667, 0.3637], ["C", 0.8333, 0.5, 0.3637], ["C", 0.0, 0.8333, 0.3637], ["C", 0.0, 0.3333, 0.3637], ["H", 0.1667, 0.6667, 0.3404], ["H", 0.3333, 0.0, 0.3404], ["H", 0.1667, 0.1667, 0.3404], ["H", 0.3333, 0.5, 0.3404], ["H", 0.5, 0.8333, 0.3404], ["H", 0.5, 0.3333, 0.3404], ["H", 0.6667, 0.6667, 0.3404], ["H", 0.8333, 0.0, 0.3404], ["H", 0.6667, 0.1667, 0.3404], ["H", 0.8333, 0.5, 0.3404], ["H", 0.0, 0.8333, 0.3404], ["H", 0.0, 0.3333, 0.3404], ["Si", 0.0039, 0.5032, 0.0004], ["Si", 0.1656, 0.8324, 0.9998], ["Si", 0.9977, 0.0008, 0.9974], ["Si", 0.1664, 0.3323, 0.9987], ["Si", 0.3333, 0.6696, 0.002], ["Si", 0.3332, 0.1733, 0.9978], ["Si", 0.4986, 0.5013, 0.0028], ["Si", 0.6666, 0.8403, 0.0002], ["Si", 0.4985, 0.0034, 0.0017], ["Si", 0.6659, 0.3371, 0.001], ["Si", 0.8294, 0.6661, 0.9988], ["Si", 0.8327, 0.1686, 0.0009], ["C", 0.1664, 0.6685, 0.0152], ["C", 0.3307, 0.003, 0.0123], ["C", 0.1644, 0.166, 0.0127], ["C", 0.331, 0.5002, 0.0138], ["C", 0.4999, 0.8361, 0.0145], ["C", 0.4992, 0.3344, 0.0148], ["C", 0.667, 0.6719, 0.0134], ["C", 0.8343, 0.0028, 0.0138], ["C", 0.6668, 0.1705, 0.0142], ["C", 0.8358, 0.5032, 0.0133], ["C", 0.9976, 0.8331, 0.0117], ["C", 0.0003, 0.3346, 0.0128], ["Si", 0.1663, 0.667, 0.0555], ["Si", 0.3325, 0.0008, 0.0544], ["Si", 0.1661, 0.1663, 0.054], ["Si", 0.3325, 0.4994, 0.0551], ["Si", 0.5002, 0.8337, 0.0554], ["Si", 0.4994, 0.3327, 0.0553], ["Si", 0.6673, 0.6682, 0.0549], ["Si", 0.834, 0.0005, 0.0548], ["Si", 0.6668, 0.1676, 0.0552], ["Si", 0.8341, 0.501, 0.0547], ["Si", 0.9994, 0.8332, 0.054], ["Si", 0.0002, 0.3333, 0.0546], ["C", 0.1667, 0.5, 0.0684], ["C", 0.3333, 0.8333, 0.0684], ["C", 0.1667, 1.0, 0.0684], ["C", 0.3333, 0.3333, 0.0684], ["C", 0.5, 0.6667, 0.0684], ["C", 0.5, 0.1667, 0.0684], ["C", 0.6667, 0.5, 0.0684], ["C", 0.8333, 0.8333, 0.0684], ["C", 0.6667, 1.0, 0.0684], ["C", 0.8333, 0.3333, 0.0684], ["C", 0.0, 0.6667, 0.0684], ["C", 0.0, 0.1667, 0.0684], ["Si", 0.1667, 0.5, 0.1097], ["Si", 0.3333, 0.8333, 0.1097], ["Si", 0.1667, 1.0, 0.1097], ["Si", 0.3333, 0.3333, 0.1097], ["Si", 0.5, 0.6667, 0.1097], ["Si", 0.5, 0.1667, 0.1097], ["Si", 0.6667, 0.5, 0.1097], ["Si", 0.8333, 0.8333, 0.1097], ["Si", 0.6667, 1.0, 0.1097], ["Si", 0.8333, 0.3333, 0.1097], ["Si", 0.0, 0.6667, 0.1097], ["Si", 0.0, 0.1667, 0.1097], ["C", 0.1667, 0.6667, 0.1234], ["C", 0.3333, 0.0, 0.1234], ["C", 0.1667, 0.1667, 0.1234], ["C", 0.3333, 0.5, 0.1234], ["C", 0.5, 0.8333, 0.1234], ["C", 0.5, 0.3333, 0.1234], ["C", 0.6667, 0.6667, 0.1234], ["C", 0.8333, 0.0, 0.1234], ["C", 0.6667, 0.1667, 0.1234], ["C", 0.8333, 0.5, 0.1234], ["C", 0.0, 0.8333, 0.1234], ["C", 0.0, 0.3333, 0.1234], ["Si", 0.1667, 0.6667, 0.1645], ["Si", 0.3333, 0.0, 0.1645], ["Si", 0.1667, 0.1667, 0.1645], ["Si", 0.3333, 0.5, 0.1645], ["Si", 0.5, 0.8333, 0.1645], ["Si", 0.5, 0.3333, 0.1645], ["Si", 0.6667, 0.6667, 0.1645], ["Si", 0.8333, 0.0, 0.1645], ["Si", 0.6667, 0.1667, 0.1645], ["Si", 0.8333, 0.5, 0.1645], ["Si", 0.0, 0.8333, 0.1645], ["Si", 0.0, 0.3333, 0.1645], ["C", 1.0, 0.5, 0.1781], ["C", 0.1667, 0.8333, 0.1781], ["C", 0.0, 0.0, 0.1781], ["C", 0.1667, 0.3333, 0.1781], ["C", 0.3333, 0.6667, 0.1781], ["C", 0.3333, 0.1667, 0.1781], ["C", 0.5, 0.5, 0.1781], ["C", 0.6667, 0.8333, 0.1781], ["C", 0.5, 1.0, 0.1781], ["C", 0.6667, 0.3333, 0.1781], ["C", 0.8333, 0.6667, 0.1781], ["C", 0.8333, 0.1667, 0.1781], ["Si", 1.0, 0.5, 0.2193], ["Si", 0.1667, 0.8333, 0.2193], ["Si", 0.0, 0.0, 0.2193], ["Si", 0.1667, 0.3333, 0.2193], ["Si", 0.3333, 0.6667, 0.2193], ["Si", 0.3333, 0.1667, 0.2193], ["Si", 0.5, 0.5, 0.2193], ["Si", 0.6667, 0.8333, 0.2193], ["Si", 0.5, 1.0, 0.2193], ["Si", 0.6667, 0.3333, 0.2193], ["Si", 0.8333, 0.6667, 0.2193], ["Si", 0.8333, 0.1667, 0.2193], ["C", 0.1667, 0.6667, 0.2331], ["C", 0.3333, 0.0, 0.2331], ["C", 0.1667, 0.1667, 0.2331], ["C", 0.3333, 0.5, 0.2331], ["C", 0.5, 0.8333, 0.2331], ["C", 0.5, 0.3333, 0.2331], ["C", 0.6667, 0.6667, 0.2331], ["C", 0.8333, 0.0, 0.2331], ["C", 0.6667, 0.1667, 0.2331], ["C", 0.8333, 0.5, 0.2331], ["C", 0.0, 0.8333, 0.2331], ["C", 0.0, 0.3333, 0.2331], ["H", 0.1667, 0.6667, 0.2564], ["H", 0.3333, 0.0, 0.2564], ["H", 0.1667, 0.1667, 0.2564], ["H", 0.3333, 0.5, 0.2564], ["H", 0.5, 0.8333, 0.2564], ["H", 0.5, 0.3333, 0.2564], ["H", 0.6667, 0.6667, 0.2564], ["H", 0.8333, 0.0, 0.2564], ["H", 0.6667, 0.1667, 0.2564], ["H", 0.8333, 0.5, 0.2564], ["H", 0.0, 0.8333, 0.2564], ["H", 0.0, 0.3333, 0.2564], ["O", 0.8357, 0.1771, 0.6358], ["O", 0.3211, 0.6753, 0.9665], ["O", 0.7393, 0.8765, 0.6858], ["Si", 0.6865, 0.3955, 0.6674], ["O", 0.5624, 0.9417, 0.8633], ["O", 0.5708, 0.6607, 0.8395], ["O", 0.6694, 0.0572, 0.7029], ["O", 0.982, 0.9898, 0.9623], ["O", 0.681, 0.8409, 0.6322], ["O", 0.3997, 0.4261, 0.8101], ["Si", 0.7917, 0.1632, 0.8248], ["Si", 0.3259, 0.6718, 0.6666], ["O", 0.3999, 0.8432, 0.6759], ["O", 0.3355, 0.6704, 0.6312], ["Si", 0.4952, 0.2552, 0.8724], ["O", 0.8279, 0.219, 0.8584], ["Sc", 0.8812, 0.6048, 0.8303], ["Sc", 0.3488, 0.9897, 0.6545], ["O", 0.3254, 0.1493, 0.6319], ["O", 0.1748, 0.4658, 0.8093], ["O", 0.4671, 0.1001, 0.7312], ["O", 0.6228, 0.5022, 0.6768], ["Sc", 0.2161, 0.6878, 0.8326], ["O", 0.0822, 0.169, 0.9051], ["Si", 0.0232, 0.8976, 0.7119], ["Si", 0.491, 0.0082, 0.8391], ["O", 0.0314, 0.4381, 0.7566], ["O", 0.1892, 0.652, 0.9177], ["O", 0.9325, 0.9178, 0.7384], ["Si", 0.3056, 0.6207, 0.899], ["O", 0.0348, 0.5186, 0.9643], ["O", 0.469, 0.7498, 0.9068], ["Si", 0.5536, 0.5101, 0.8278], ["O", 0.6537, 0.0249, 0.9184], ["O", 0.5096, 0.4988, 0.967], ["Si", 0.9237, 0.3023, 0.7359], ["O", 0.9553, 0.7669, 0.6884], ["O", 0.0306, 0.5884, 0.8039], ["O", 0.6242, 0.1211, 0.8189], ["Si", 0.6605, 0.0154, 0.9528], ["O", 0.1685, 0.9079, 0.7262], ["Sc", 0.0585, 0.3409, 0.9268], ["O", 0.5995, 0.2453, 0.6858], ["Si", 0.0397, 0.8621, 0.8658], ["O", 0.347, 0.2318, 0.892], ["Si", 0.8077, 0.3323, 0.8795], ["O", 0.9646, 0.2812, 0.7022], ["Sc", 0.7379, 0.85, 0.8446], ["O", 0.0074, 0.8504, 0.9005], ["O", 0.576, 0.4523, 0.9202], ["Si", 0.2309, 0.349, 0.8183], ["O", 0.0036, 0.5044, 0.6297], ["O", 0.8137, 0.1558, 0.9646], ["Sc", 0.8575, 0.0385, 0.7119], ["O", 0.855, 0.4586, 0.6757], ["O", 0.6355, 0.2664, 0.8885], ["Si", 0.308, 0.0757, 0.7223], ["O", 0.1716, 0.8298, 0.6335], ["O", 0.9036, 0.3474, 0.908], ["O", 0.9239, 0.1601, 0.7501], ["O", 0.4262, 0.1005, 0.8551], ["O", 0.7961, 0.6404, 0.9628], ["Si", 0.6509, 0.4918, 0.951], ["Sc", 0.6189, 0.9411, 0.6637], ["Sc", 0.3616, 0.3456, 0.9335], ["O", 0.6662, 0.871, 0.9644], ["O", 0.5337, 0.3964, 0.854], ["O", 0.6608, 0.3498, 0.6331], ["O", 0.1425, 0.3192, 0.6347], ["O", 0.75, 0.8881, 0.8899], ["O", 0.1691, 0.3333, 0.9632], ["O", 0.0308, 0.0318, 0.6907], ["Sc", 0.9898, 0.3569, 0.6598], ["O", 0.1369, 0.2056, 0.7997], ["Sc", 0.1916, 0.1742, 0.6611], ["O", 0.8096, 0.0243, 0.8202], ["Sc", 0.8542, 0.8411, 0.6571], ["O", 0.2551, 0.1685, 0.7409], ["O", 0.5183, 0.0106, 0.9663], ["Si", 0.186, 0.1868, 0.8764], ["O", 0.4834, 0.4979, 0.632], ["O", 0.6971, 0.5411, 0.8104], ["O", 0.7606, 0.2827, 0.7355], ["O", 0.6664, 0.359, 0.9655], ["Sc", 0.9315, 0.9533, 0.9204], ["Sc", 0.0771, 0.1088, 0.7634], ["O", 0.8591, 0.4792, 0.8618], ["O", 0.1266, 0.0363, 0.8593], ["Si", 0.0273, 0.4439, 0.7923], ["Si", 0.6243, 0.1727, 0.7149], ["O", 0.009, 0.0048, 0.6328], ["O", 0.8886, 0.2975, 0.8029], ["O", 0.374, 0.8735, 0.8211], ["O", 0.5198, 0.012, 0.6317], ["O", 0.2721, 0.4642, 0.9126], ["O", 0.2043, 0.3091, 0.8532], ["O", 0.1051, 0.768, 0.8525], ["O", 0.3014, 0.0832, 0.6866], ["O", 0.8894, 0.7934, 0.8466], ["Si", 0.1782, 0.6703, 0.9519], ["Si", 0.6028, 0.8977, 0.8942], ["O", 0.1642, 0.806, 0.9642], ["O", 0.269, 0.6133, 0.8657], ["O", 0.1579, 0.5822, 0.6763], ["O", 0.3403, 0.197, 0.963], ["Si", 0.4683, 0.4918, 0.6672], ["Sc", 0.0122, 0.6508, 0.6605], ["O", 0.8558, 0.6767, 0.633], ["O", 0.3322, 0.3503, 0.6796], ["O", 0.4437, 0.6258, 0.6777]]}, "structure_after_r2scan": {"lattice_angstrom": [[9.228, 5.328, 0.0], [-9.228, 5.328, 0.0], [0.0, 0.0, 45.916]], "sites_fractional": [["Si", 0.9996, 0.4977, 0.5943], ["Si", 0.1664, 0.8304, 0.5969], ["Si", 0.0019, 0.0007, 0.5967], ["Si", 0.1619, 0.3301, 0.5982], ["Si", 0.3319, 0.6646, 0.596], ["Si", 0.3326, 0.1638, 0.5963], ["Si", 0.4963, 0.4982, 0.5968], ["Si", 0.6695, 0.8325, 0.5965], ["Si", 0.5062, 0.9998, 0.5966], ["Si", 0.6651, 0.3345, 0.5975], ["Si", 0.8363, 0.6651, 0.5967], ["Si", 0.8341, 0.1681, 0.5988], ["C", 0.1669, 0.6665, 0.5824], ["C", 0.3354, 0.9975, 0.5838], ["C", 0.1675, 0.167, 0.5834], ["C", 0.3299, 0.4972, 0.5835], ["C", 0.5015, 0.8314, 0.5833], ["C", 0.4985, 0.3323, 0.5835], ["C", 0.6672, 0.6641, 0.5838], ["C", 0.8346, 0.0014, 0.5837], ["C", 0.6684, 0.1688, 0.5839], ["C", 0.8318, 0.4983, 0.5828], ["C", 0.0015, 0.8334, 0.5832], ["C", 0.9991, 0.3307, 0.5828], ["Si", 0.1669, 0.667, 0.5417], ["Si", 0.3336, 0.9992, 0.5422], ["Si", 0.1667, 0.1671, 0.5422], ["Si", 0.332, 0.4989, 0.5423], ["Si", 0.5004, 0.833, 0.5421], ["Si", 0.4997, 0.3331, 0.5422], ["Si", 0.6668, 0.6661, 0.5423], ["Si", 0.8337, 0.0008, 0.5424], ["Si", 0.6675, 0.1674, 0.5425], ["Si", 0.8324, 0.4995, 0.5419], ["Si", 0.0003, 0.8333, 0.5421], ["Si", 0.9997, 0.3321, 0.542], ["C", 0.1667, 0.5, 0.5284], ["C", 0.3333, 0.8333, 0.5284], ["C", 0.1667, 1.0, 0.5284], ["C", 0.3333, 0.3333, 0.5284], ["C", 0.5, 0.6667, 0.5284], ["C", 0.5, 0.1667, 0.5284], ["C", 0.6667, 0.5, 0.5284], ["C", 0.8333, 0.8333, 0.5284], ["C", 0.6667, 1.0, 0.5284], ["C", 0.8333, 0.3333, 0.5284], ["C", 0.0, 0.6667, 0.5284], ["C", 0.0, 0.1667, 0.5284], ["Si", 0.1667, 0.5, 0.4872], ["Si", 0.3333, 0.8333, 0.4872], ["Si", 0.1667, 1.0, 0.4872], ["Si", 0.3333, 0.3333, 0.4872], ["Si", 0.5, 0.6667, 0.4872], ["Si", 0.5, 0.1667, 0.4872], ["Si", 0.6667, 0.5, 0.4872], ["Si", 0.8333, 0.8333, 0.4872], ["Si", 0.6667, 1.0, 0.4872], ["Si", 0.8333, 0.3333, 0.4872], ["Si", 0.0, 0.6667, 0.4872], ["Si", 0.0, 0.1667, 0.4872], ["C", 0.1667, 0.6667, 0.4734], ["C", 0.3333, 0.0, 0.4734], ["C", 0.1667, 0.1667, 0.4734], ["C", 0.3333, 0.5, 0.4734], ["C", 0.5, 0.8333, 0.4734], ["C", 0.5, 0.3333, 0.4734], ["C", 0.6667, 0.6667, 0.4734], ["C", 0.8333, 0.0, 0.4734], ["C", 0.6667, 0.1667, 0.4734], ["C", 0.8333, 0.5, 0.4734], ["C", 0.0, 0.8333, 0.4734], ["C", 0.0, 0.3333, 0.4734], ["Si", 0.1667, 0.6667, 0.4323], ["Si", 0.3333, 0.0, 0.4323], ["Si", 0.1667, 0.1667, 0.4323], ["Si", 0.3333, 0.5, 0.4323], ["Si", 0.5, 0.8333, 0.4323], ["Si", 0.5, 0.3333, 0.4323], ["Si", 0.6667, 0.6667, 0.4323], ["Si", 0.8333, 0.0, 0.4323], ["Si", 0.6667, 0.1667, 0.4323], ["Si", 0.8333, 0.5, 0.4323], ["Si", 0.0, 0.8333, 0.4323], ["Si", 0.0, 0.3333, 0.4323], ["C", 1.0, 0.5, 0.4187], ["C", 0.1667, 0.8333, 0.4187], ["C", 0.0, 0.0, 0.4187], ["C", 0.1667, 0.3333, 0.4187], ["C", 0.3333, 0.6667, 0.4187], ["C", 0.3333, 0.1667, 0.4187], ["C", 0.5, 0.5, 0.4187], ["C", 0.6667, 0.8333, 0.4187], ["C", 0.5, 1.0, 0.4187], ["C", 0.6667, 0.3333, 0.4187], ["C", 0.8333, 0.6667, 0.4187], ["C", 0.8333, 0.1667, 0.4187], ["Si", 1.0, 0.5, 0.3775], ["Si", 0.1667, 0.8333, 0.3775], ["Si", 0.0, 0.0, 0.3775], ["Si", 0.1667, 0.3333, 0.3775], ["Si", 0.3333, 0.6667, 0.3775], ["Si", 0.3333, 0.1667, 0.3775], ["Si", 0.5, 0.5, 0.3775], ["Si", 0.6667, 0.8333, 0.3775], ["Si", 0.5, 1.0, 0.3775], ["Si", 0.6667, 0.3333, 0.3775], ["Si", 0.8333, 0.6667, 0.3775], ["Si", 0.8333, 0.1667, 0.3775], ["C", 0.1667, 0.6667, 0.3637], ["C", 0.3333, 0.0, 0.3637], ["C", 0.1667, 0.1667, 0.3637], ["C", 0.3333, 0.5, 0.3637], ["C", 0.5, 0.8333, 0.3637], ["C", 0.5, 0.3333, 0.3637], ["C", 0.6667, 0.6667, 0.3637], ["C", 0.8333, 0.0, 0.3637], ["C", 0.6667, 0.1667, 0.3637], ["C", 0.8333, 0.5, 0.3637], ["C", 0.0, 0.8333, 0.3637], ["C", 0.0, 0.3333, 0.3637], ["H", 0.1667, 0.6667, 0.3404], ["H", 0.3333, 0.0, 0.3404], ["H", 0.1667, 0.1667, 0.3404], ["H", 0.3333, 0.5, 0.3404], ["H", 0.5, 0.8333, 0.3404], ["H", 0.5, 0.3333, 0.3404], ["H", 0.6667, 0.6667, 0.3404], ["H", 0.8333, 0.0, 0.3404], ["H", 0.6667, 0.1667, 0.3404], ["H", 0.8333, 0.5, 0.3404], ["H", 0.0, 0.8333, 0.3404], ["H", 0.0, 0.3333, 0.3404], ["Si", 0.0034, 0.5021, 0.0003], ["Si", 0.1658, 0.8306, 0.9994], ["Si", 0.9979, 0.9993, 0.9976], ["Si", 0.1662, 0.3306, 0.9988], ["Si", 0.333, 0.6679, 0.0018], ["Si", 0.3332, 0.1712, 0.9979], ["Si", 0.4988, 0.4998, 0.0024], ["Si", 0.6662, 0.8379, 0.0005], ["Si", 0.4985, 0.0017, 0.0013], ["Si", 0.6662, 0.3362, 0.0009], ["Si", 0.8297, 0.6649, 0.9987], ["Si", 0.8322, 0.1667, 0.0007], ["C", 0.1664, 0.6673, 0.0151], ["C", 0.3308, 0.0012, 0.0121], ["C", 0.1645, 0.1646, 0.0127], ["C", 0.3316, 0.4991, 0.0136], ["C", 0.4994, 0.8345, 0.0145], ["C", 0.4992, 0.3332, 0.0147], ["C", 0.6669, 0.6701, 0.0134], ["C", 0.8343, 0.0014, 0.0138], ["C", 0.6666, 0.1693, 0.014], ["C", 0.8357, 0.5022, 0.0133], ["C", 0.9982, 0.8319, 0.0115], ["C", 0.9997, 0.3332, 0.0126], ["Si", 0.1663, 0.6669, 0.0554], ["Si", 0.3325, 0.0003, 0.0542], ["Si", 0.1661, 0.1659, 0.054], ["Si", 0.3326, 0.4992, 0.0549], ["Si", 0.4999, 0.8334, 0.0552], ["Si", 0.4992, 0.3325, 0.0551], ["Si", 0.6672, 0.6679, 0.0548], ["Si", 0.834, 0.0004, 0.0547], ["Si", 0.6668, 0.1674, 0.055], ["Si", 0.8342, 0.5009, 0.0546], ["Si", 0.9994, 0.8328, 0.0539], ["Si", 0.9999, 0.3329, 0.0545], ["C", 0.1667, 0.5, 0.0684], ["C", 0.3333, 0.8333, 0.0684], ["C", 0.1667, 1.0, 0.0684], ["C", 0.3333, 0.3333, 0.0684], ["C", 0.5, 0.6667, 0.0684], ["C", 0.5, 0.1667, 0.0684], ["C", 0.6667, 0.5, 0.0684], ["C", 0.8333, 0.8333, 0.0684], ["C", 0.6667, 1.0, 0.0684], ["C", 0.8333, 0.3333, 0.0684], ["C", 0.0, 0.6667, 0.0684], ["C", 0.0, 0.1667, 0.0684], ["Si", 0.1667, 0.5, 0.1097], ["Si", 0.3333, 0.8333, 0.1097], ["Si", 0.1667, 1.0, 0.1097], ["Si", 0.3333, 0.3333, 0.1097], ["Si", 0.5, 0.6667, 0.1097], ["Si", 0.5, 0.1667, 0.1097], ["Si", 0.6667, 0.5, 0.1097], ["Si", 0.8333, 0.8333, 0.1097], ["Si", 0.6667, 1.0, 0.1097], ["Si", 0.8333, 0.3333, 0.1097], ["Si", 0.0, 0.6667, 0.1097], ["Si", 0.0, 0.1667, 0.1097], ["C", 0.1667, 0.6667, 0.1234], ["C", 0.3333, 0.0, 0.1234], ["C", 0.1667, 0.1667, 0.1234], ["C", 0.3333, 0.5, 0.1234], ["C", 0.5, 0.8333, 0.1234], ["C", 0.5, 0.3333, 0.1234], ["C", 0.6667, 0.6667, 0.1234], ["C", 0.8333, 0.0, 0.1234], ["C", 0.6667, 0.1667, 0.1234], ["C", 0.8333, 0.5, 0.1234], ["C", 0.0, 0.8333, 0.1234], ["C", 0.0, 0.3333, 0.1234], ["Si", 0.1667, 0.6667, 0.1645], ["Si", 0.3333, 0.0, 0.1645], ["Si", 0.1667, 0.1667, 0.1645], ["Si", 0.3333, 0.5, 0.1645], ["Si", 0.5, 0.8333, 0.1645], ["Si", 0.5, 0.3333, 0.1645], ["Si", 0.6667, 0.6667, 0.1645], ["Si", 0.8333, 0.0, 0.1645], ["Si", 0.6667, 0.1667, 0.1645], ["Si", 0.8333, 0.5, 0.1645], ["Si", 0.0, 0.8333, 0.1645], ["Si", 0.0, 0.3333, 0.1645], ["C", 1.0, 0.5, 0.1781], ["C", 0.1667, 0.8333, 0.1781], ["C", 0.0, 0.0, 0.1781], ["C", 0.1667, 0.3333, 0.1781], ["C", 0.3333, 0.6667, 0.1781], ["C", 0.3333, 0.1667, 0.1781], ["C", 0.5, 0.5, 0.1781], ["C", 0.6667, 0.8333, 0.1781], ["C", 0.5, 1.0, 0.1781], ["C", 0.6667, 0.3333, 0.1781], ["C", 0.8333, 0.6667, 0.1781], ["C", 0.8333, 0.1667, 0.1781], ["Si", 1.0, 0.5, 0.2193], ["Si", 0.1667, 0.8333, 0.2193], ["Si", 0.0, 0.0, 0.2193], ["Si", 0.1667, 0.3333, 0.2193], ["Si", 0.3333, 0.6667, 0.2193], ["Si", 0.3333, 0.1667, 0.2193], ["Si", 0.5, 0.5, 0.2193], ["Si", 0.6667, 0.8333, 0.2193], ["Si", 0.5, 1.0, 0.2193], ["Si", 0.6667, 0.3333, 0.2193], ["Si", 0.8333, 0.6667, 0.2193], ["Si", 0.8333, 0.1667, 0.2193], ["C", 0.1667, 0.6667, 0.2331], ["C", 0.3333, 0.0, 0.2331], ["C", 0.1667, 0.1667, 0.2331], ["C", 0.3333, 0.5, 0.2331], ["C", 0.5, 0.8333, 0.2331], ["C", 0.5, 0.3333, 0.2331], ["C", 0.6667, 0.6667, 0.2331], ["C", 0.8333, 0.0, 0.2331], ["C", 0.6667, 0.1667, 0.2331], ["C", 0.8333, 0.5, 0.2331], ["C", 0.0, 0.8333, 0.2331], ["C", 0.0, 0.3333, 0.2331], ["H", 0.1667, 0.6667, 0.2564], ["H", 0.3333, 0.0, 0.2564], ["H", 0.1667, 0.1667, 0.2564], ["H", 0.3333, 0.5, 0.2564], ["H", 0.5, 0.8333, 0.2564], ["H", 0.5, 0.3333, 0.2564], ["H", 0.6667, 0.6667, 0.2564], ["H", 0.8333, 0.0, 0.2564], ["H", 0.6667, 0.1667, 0.2564], ["H", 0.8333, 0.5, 0.2564], ["H", 0.0, 0.8333, 0.2564], ["H", 0.0, 0.3333, 0.2564], ["O", 0.839, 0.1794, 0.6345], ["O", 0.3195, 0.6711, 0.9663], ["O", 0.734, 0.8573, 0.6862], ["Si", 0.6809, 0.384, 0.6674], ["O", 0.5696, 0.9113, 0.8637], ["O", 0.571, 0.6286, 0.8436], ["O", 0.6576, 0.036, 0.7023], ["O", 0.9837, 0.9883, 0.9623], ["O", 0.6816, 0.8354, 0.6322], ["O", 0.3986, 0.4119, 0.81], ["Si", 0.7922, 0.1414, 0.8264], ["Si", 0.3133, 0.6593, 0.6666], ["O", 0.3795, 0.8284, 0.6767], ["O", 0.3287, 0.6648, 0.6314], ["Si", 0.4926, 0.2257, 0.8733], ["O", 0.8301, 0.2019, 0.8597], ["Sc", 0.8804, 0.5887, 0.8303], ["Sc", 0.3477, 0.9863, 0.6544], ["O", 0.3236, 0.1466, 0.632], ["O", 0.1704, 0.4437, 0.8094], ["O", 0.4612, 0.087, 0.7308], ["O", 0.6155, 0.4891, 0.677], ["Sc", 0.213, 0.6644, 0.8324], ["O", 0.0792, 0.1465, 0.9045], ["Si", 0.0189, 0.8842, 0.7114], ["Si", 0.4927, 0.9791, 0.8409], ["O", 0.0245, 0.4179, 0.7569], ["O", 0.1934, 0.6503, 0.9174], ["O", 0.9289, 0.9028, 0.7381], ["Si", 0.301, 0.605, 0.8997], ["O", 0.0323, 0.5179, 0.9642], ["O", 0.4679, 0.7262, 0.9079], ["Si", 0.5505, 0.4826, 0.8284], ["O", 0.6511, 0.0078, 0.9181], ["O", 0.5112, 0.4965, 0.9665], ["Si", 0.9172, 0.284, 0.7358], ["O", 0.9494, 0.7545, 0.6878], ["O", 0.0249, 0.5653, 0.804], ["O", 0.6238, 0.0978, 0.8211], ["Si", 0.6602, 0.0086, 0.9527], ["O", 0.1664, 0.8947, 0.7245], ["Sc", 0.0523, 0.3111, 0.9269], ["O", 0.5961, 0.2317, 0.6853], ["Si", 0.0436, 0.8453, 0.8658], ["O", 0.3483, 0.2136, 0.8926], ["Si", 0.8092, 0.3172, 0.8802], ["O", 0.9564, 0.2635, 0.702], ["Sc", 0.7316, 0.8246, 0.8464], ["O", 0.0161, 0.8343, 0.9006], ["O", 0.5796, 0.4501, 0.9197], ["Si", 0.2299, 0.3295, 0.8185], ["O", 0.001, 0.4983, 0.6294], ["O", 0.813, 0.1508, 0.9641], ["Sc", 0.8492, 0.021, 0.7118], ["O", 0.8496, 0.4487, 0.6753], ["O", 0.6375, 0.2513, 0.8898], ["Si", 0.3028, 0.0641, 0.7219], ["O", 0.1688, 0.8254, 0.6336], ["O", 0.9075, 0.3376, 0.9085], ["O", 0.9176, 0.1421, 0.75], ["O", 0.4258, 0.0634, 0.8592], ["O", 0.7978, 0.6413, 0.9624], ["Si", 0.6537, 0.4911, 0.9507], ["Sc", 0.5954, 0.9003, 0.6654], ["Sc", 0.3659, 0.3402, 0.9338], ["O", 0.6653, 0.865, 0.9646], ["O", 0.5235, 0.3519, 0.851], ["O", 0.6558, 0.3421, 0.633], ["O", 0.1418, 0.3146, 0.6341], ["O", 0.751, 0.8629, 0.8925], ["O", 0.1685, 0.3274, 0.9634], ["O", 0.024, 0.018, 0.6902], ["Sc", 0.9831, 0.3465, 0.6593], ["O", 0.1353, 0.1858, 0.8001], ["Sc", 0.1881, 0.1697, 0.6609], ["O", 0.8106, 0.0022, 0.8223], ["Sc", 0.8555, 0.8365, 0.6566], ["O", 0.2452, 0.1515, 0.741], ["O", 0.5194, 0.0074, 0.9658], ["Si", 0.1879, 0.1679, 0.8765], ["O", 0.4828, 0.4953, 0.6318], ["O", 0.6954, 0.5225, 0.8106], ["O", 0.7538, 0.2635, 0.7352], ["O", 0.6676, 0.3587, 0.9655], ["Sc", 0.9331, 0.9285, 0.9214], ["Sc", 0.0686, 0.0892, 0.7638], ["O", 0.857, 0.4608, 0.8616], ["O", 0.134, 0.0193, 0.859], ["Si", 0.0217, 0.4205, 0.7926], ["Si", 0.6177, 0.1556, 0.7143], ["O", 0.0081, 0.0017, 0.6325], ["O", 0.8859, 0.2722, 0.8036], ["O", 0.3776, 0.8477, 0.8219], ["O", 0.5165, 0.9987, 0.6325], ["O", 0.2627, 0.446, 0.9126], ["O", 0.2061, 0.2907, 0.8535], ["O", 0.1047, 0.75, 0.8513], ["O", 0.2989, 0.0809, 0.6864], ["O", 0.8903, 0.778, 0.8476], ["Si", 0.1767, 0.6655, 0.9516], ["Si", 0.6037, 0.873, 0.896], ["O", 0.1652, 0.8038, 0.9636], ["O", 0.269, 0.5983, 0.8661], ["O", 0.1481, 0.5636, 0.6765], ["O", 0.341, 0.1924, 0.963], ["Si", 0.4663, 0.488, 0.6669], ["Sc", 0.0069, 0.6413, 0.6599], ["O", 0.8544, 0.6715, 0.6326], ["O", 0.3256, 0.3505, 0.6792], ["O", 0.446, 0.6289, 0.6764]]}, "definitions": "The barrier for holes is the channel's valence edge less the insulator's, and that for electrons is the insulator's conduction edge less the channel's. By our own rule, the glass's valence edge passes over one filled level for every 20 anions, which in oxides usually puts it 0.2 to 0.7 eV under the highest, and with nitrogen can put it further. Its conduction edge passes over up to as many empty levels that are spread over fewer than ten atoms.", "notes_on_the_results": {"known_limit": "Against 12 measured cases on GaN and SiC, ten of this method's conduction edges were within about 0.8 eV, as often high as low. MgO's was about 3 eV too low, and that of an oxide of Al and Ti 1.5 eV too high. So a change in the barrier for electrons between insulators was no better than predicting none. "}, "run_times": ["r²SCAN and HSE06 on the channel's crystal (8 atoms): 8 s on 16 vCPUs (Intel Xeon).", "melt, quench and vibrations of the glass with PET-MAD, 6 runs (112 atoms): 978 to 3,005 s each on 4 vCPUs (AMD EPYC, Intel Xeon).", "r²SCAN relaxation of the glass in the DFT code, 6 runs (112 atoms): 117 to 459 s each on 16 vCPUs (AMD EPYC).", "levels of the glass in the DFT code, once with HSE06 and twice with dielectric-dependent PBE0, 6 runs (112 atoms): 226 to 379 s each on 16 vCPUs (AMD EPYC, Intel Xeon).", "melt and quench of the insulator on the channel with PET-MAD, 10 runs (278 atoms): 694 to 3,382 s each on 16 vCPUs (AMD EPYC, Intel Xeon).", "r²SCAN relaxation of the stack in the DFT code, 10 runs (374 atoms): 132 to 309 s each on 16 vCPUs (AMD EPYC, Intel Xeon)."]}